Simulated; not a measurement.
{"formula": "RbBe2P3O10", "space_group": "C2/c", "property": "electric field gradients and quadrupole couplings", "method": {"name": "r²SCAN", "program": "dft", "known_error": "In our tests on 74 crystals, 83 quadrupole couplings of various elements lay typically 10% from the measured ones, and within 25% four times in five, though small ones can be far off."}, "notes": ["The gradients are for atoms at rest. Vzz is the tensor's principal value of largest size. A coupling is the size of eQVzz/h, for the isotope's tabulated quadrupole moment Q (Stone, IAEA, INDC(NDS)-0833, 2021). A site's number counts its element's sites in the structure's order.", "The remaining notes are on the crystal's structure and ground state.", "The gap in r²SCAN is typically 20 to 30% too narrow, by our tests."], "structure": {"cell": {"a": 12.213, "b": 8.715, "c": 8.956, "beta": 117.4}, "sites": [["Rb", "4e", 0, 0.2001, 0.25], ["Be", "8f", 0.2438, 0.0438, 0.0623], ["P", "4e", 0, 0.6188, 0.25], ["P", "8f", 0.1828, 0.1849, 0.7467], ["O", "8f", 0.0486, 0.2709, 0.6523], ["O", "8f", 0.106, 0.4727, 0.8763], ["O", "8f", 0.1707, 0.0675, 0.8625], ["O", "8f", 0.1955, 0.115, 0.6018], ["O", "8f", 0.2246, 0.1893, 0.1629]], "relaxed_in": "r²SCAN", "starting_structure": "a measured one from the Crystallography Open Database"}, "values": {"sites": {"Rb": {"Vzz_1e21_V_per_m2": 2.71, "asymmetry": 0.67, "Vzz_axis": "at 84° to its shortest bond (to O)", "isotope": "87Rb", "quadrupole_coupling_size_MHz": 8.75, "highest_NQR_line_MHz": 4.7}, "Be": {"Vzz_1e21_V_per_m2": 0.164, "asymmetry": 0.59, "isotope": "9Be", "quadrupole_coupling_size_MHz": 0.21, "highest_NQR_line_MHz": 0.111}, "P1": {"Vzz_1e21_V_per_m2": -5.64, "asymmetry": 0.62}, "P2": {"Vzz_1e21_V_per_m2": 6.51, "asymmetry": 0.18}, "O1": {"Vzz_1e21_V_per_m2": 12.2, "asymmetry": 0.63, "isotope": "17O", "quadrupole_coupling_size_MHz": 7.55, "highest_NQR_line_MHz": 2.12}, "O2": {"Vzz_1e21_V_per_m2": 8.92, "asymmetry": 0.15, "isotope": "17O", "quadrupole_coupling_size_MHz": 5.52, "highest_NQR_line_MHz": 1.65}, "O3": {"Vzz_1e21_V_per_m2": 9.39, "asymmetry": 0.18, "isotope": "17O", "quadrupole_coupling_size_MHz": 5.81, "highest_NQR_line_MHz": 1.73}, "O4": {"Vzz_1e21_V_per_m2": 9.45, "asymmetry": 0.19, "isotope": "17O", "quadrupole_coupling_size_MHz": 5.85, "highest_NQR_line_MHz": 1.74}, "O5": {"Vzz_1e21_V_per_m2": 9.2, "asymmetry": 0.38, "isotope": "17O", "quadrupole_coupling_size_MHz": 5.7, "highest_NQR_line_MHz": 1.66}}}, "ground_state": {"method": "r²SCAN", "program": "dft", "energy_above_hull_meV_per_atom": 0, "magnetic_order": "none"}, "run_times": {"this_property": ["r²SCAN single point with electric field gradients (32 atoms, 100 k-points): 14 s on 16 vCPUs (AMD EPYC)."]}}